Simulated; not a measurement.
{"formula": "MgGeO3", "space_group": "Cmcm", "property": "surface energy and band edges", "of": {"face": "(0 0 1)", "terminations": ["O, with Ge at 0.42 Å beneath it as cut", "MgO, with O at 1.32 Å beneath it as cut"]}, "method": {"name": "r²SCAN on a slab, with HSE06 for the band edges that are marked so", "program": "dft", "known_error": "In our tests on ten faces, ionisation energies were on average 0.4 eV off in HSE06 and 0.8 in r²SCAN, and up to 1.1 and 1.7 too low (MgO), and seven faces' affinities 0.3 and 0.4 eV off on average, and up to 0.9 and 1.2; the surface energy is untested."}, "notes": ["The band edges are the crystal's own, and leave out the face's states in the gap, which either side may hold.", "The cut breaks 22.9 Mg–O (2.27 to 2.38 Å) and 7.6 Ge–O (1.90 Å) bonds per nm², for the two new faces together.", "The slab's two sides differ, so its energy and stress are their means, and any pair of numbers is in the order of the terminations.", "The slab is bare and stoichiometric. A learned potential (PET-OMat) chose its cut and starting positions, from which r²SCAN relaxed it, with its middle held. A reconstruction may have been missed.", "The remaining notes are on the crystal's structure and ground state.", "The gap in r²SCAN is typically 20 to 30% too narrow, by our tests."], "caution": "Some of these results are doubtful; see the notes after them.", "values": {"mean_surface_energy_J_per_m2": 1.02, "ionisation_energy_eV": [8.35, 6.79], "electron_affinity_eV": [4.68, 3.11], "ionisation_energy_hse06_eV": [9.16, 7.58], "electron_affinity_hse06_eV": [4.42, 2.85], "filled_surface_states_above_valence_top_eV": 0.83, "mean_tensile_surface_stress_averaged_over_directions_N_per_m": -5.1, "outer_atoms_move_out_from_slab_middle_A": [{"O": 0.41}, {"Mg": -0.43, "O": -0.09}]}, "structure": {"cell": {"a": 2.809, "b": 9.342, "c": 6.931}, "sites": [["Mg", "4c", 0, 0.26, 0.25], ["Ge", "4a", 0, 0, 0], ["O", "4c", 0, 0.9169, 0.25], ["O", "8f", 0, 0.3691, 0.5599]], "relaxed_in": "r²SCAN", "starting_structure": "a calculated one from the Materials Project", "slab": {"atoms": 60, "thickness_A": 20.8, "surface_cell": {"a": 2.81, "b": 9.34, "gamma": 90.0}}}, "ground_state": {"method": "r²SCAN", "program": "dft", "energy_above_hull_meV_per_atom": 140, "magnetic_order": "none"}, "notes_on_the_results": {"notes": ["Relaxing doubles the face's cell.", "The surface stress isn't converged with thickness: a thinner slab gives -4.2 N/m.", "Another cut of this face gives 1.32 J/m².", "The remaining notes are on the crystal's structure and ground state.", "The crystal lies 140 meV per atom above another structure of this formula, a measured one (COD 9000963) in space group C2/c."]}, "run_times": {"this_property": ["The learned potential PET-OMat, first guess at the structure, which DFT may not use (10 atoms): 11 s on 4 vCPUs (AMD EPYC).", "The learned potential PET-OMat, screening and relaxations of candidate slabs, 3 runs (at most 128 atoms): from 1.9 min (1 face) to 12 min (13 faces) on 16 vCPUs (AMD EPYC), summing to 16 min.", "r²SCAN single point, 11 runs (cell with vacuum): from 10 s (40 atoms, 10 k-points) to 46 s (100 atoms, 12 k-points) on 16 vCPUs (AMD EPYC), summing to 4.0 min.", "r²SCAN single point, 6 runs: from 11 s (10 atoms, 144 k-points) to 33 s (40 atoms, 9 k-points, cell with vacuum) on 4 vCPUs (AMD EPYC), summing to 1.9 min.", "r²SCAN relaxation in a fixed cell, 8 runs (cell with vacuum): from 19 s (40 atoms, 12 k-points, 6 steps) to 42 s (100 atoms, 6 k-points, 6 steps) on 16 vCPUs (AMD EPYC), summing to 3.9 min.", "r²SCAN single point with band energies, 4 runs (cell with vacuum): from 29 s (60 atoms, 16 k-points, bands at 34 k-points) to 93 s (100 atoms, 12 k-points, bands at 29 k-points) on 16 vCPUs (AMD EPYC), summing to 3.9 min.", "r²SCAN single point with band energies, 2 runs (10 atoms, bands at 1 k-point): 6 s (81 k-points) and 6 s (96 k-points) on 4 vCPUs (AMD EPYC).", "HSE06 single point with band energies (10 atoms, 81 k-points, bands at 4 k-points): 8 s on 16 vCPUs (AMD EPYC).", "HSE06 single point, 4 runs (cell with vacuum): from 45 s (40 atoms, 9 k-points) to 75 s (60 atoms, 6 k-points) on 16 vCPUs (AMD EPYC), summing to 3.9 min.", "Together these used 8.8 vCPU-hours.", "These runs were for 4 cuts of its faces together."]}}